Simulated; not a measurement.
{"formula": "SiAs", "space_group": "C2/m", "property": "doping limits", "method": {"name": "r²SCAN+rVV10 supercells of the charged native defects, at one k-point, corrected for their size, and set against HSE06's band edges", "program": "VASP 6.6.1, with our DFT code for the band edges and the permittivity, and pydefect 0.10.1 for the correction", "known_error": "Where two crystals' limits differed by 0.75 eV or more, the one with the lower value had reached the higher measured carrier density in 26 of 26 p-type pairs, mostly against three oxides, and 36 of 47 n-type ones, and in wide gaps the limits can be too hopeful by 0.7 eV or more."}, "notes": ["A limit is the Fermi level at which the first of these native defects costs nothing, and says nothing of whether a dopant dissolves or is shallow.", "The remaining notes are on the crystal's structure and ground state.", "The gap in r²SCAN+rVV10 is typically 20 to 30% too narrow, by our tests."], "structure": {"cell": {"a": 16.235, "b": 3.67, "c": 9.63, "beta": 107.04}, "sites": [["Si", "4i", 0.0665, 0, 0.0901], ["Si", "4i", 0.2629, 0, 0.7063], ["Si", "4i", 0.368, 0, 0.5853], ["As", "4i", 0.0383, 0, 0.322], ["As", "4i", 0.3342, 0, 0.3282], ["As", "4i", 0.3496, 0, 0.9524]], "relaxed_in": "r²SCAN+rVV10", "starting_structure": "a calculated one from the Open Quantum Materials Database"}, "values": {"host_band_gap_eV": 1.52, "p_type_limit_above_valence_band_eV": -0.58, "n_type_limit_below_conduction_band_eV": -0.33, "growth_for_these_limits": "the best for each doping"}, "ground_state": {"method": "r²SCAN+rVV10", "program": "our DFT code", "energy_above_hull_meV_per_atom": 0, "magnetic_order": "none"}, "notes_on_the_results": {"notes": ["The limits are from vacancies of Si and As; interstitial Si and As; the antisites Si on As and As on Si. Net charges are in brackets, with any spin. The elements' usual charges are no guide here, so each is taken with its electrons paired at growing charges of both signs, up to one that is too great for it, and beyond 4 only as far as its ions' full charges lead. Unpaired electrons are tried where one of those states has a level for them. A listed state needn't be the defect's stable one anywhere in the gap, and at a high charge may include carriers that the host traps beside it. A defect that rebuilds its bonds in a way that wasn't calculated may cost less, which would make a limit too hopeful. The supercell has 48 atoms, and its images lie 9.8 Å apart. There, at one mean-value k-point, away from Γ, VASP relaxed 162 defect structures with PBEsol, and then, with r²SCAN+rVV10, each defect's best at each charge that it held. A relaxation stops, often at its first step in the second functional, once it is predicted to gain under 4 meV more in the first or 8 meV in the second, and that gain is counted. One that runs out of steps may have up to 50 meV left. The size correction (after Kumagai and Oba) uses a static permittivity of 7.7 to 11.7 by axis.", "Aligned by the mean electrostatic potential, HSE06's valence-band top lies 0.18 eV below r²SCAN+rVV10's, and its conduction-band bottom 0.20 eV above r²SCAN+rVV10's, whose gap is 1.15 eV with the supercell's settings. The chemical potentials are bounded by the crystal's competing phases, calculated in our DFT code with r²SCAN+rVV10 at 0 K. Any lower form of its own formula is ignored.", "p-type limit: −0.58 eV, counted from the valence-band top into the gap, and so inside the band. Only with the Fermi level there would As on Si (+) cost nothing. This is in the growth that favours p-type doping most, with chemical potentials, counted from the elements at 0 K, of 0.00 eV for Si and −0.23 eV for As, in equilibrium with elemental Si.", "In that growth, with the Fermi level at the valence-band top, the formation energies, in the order in which the donors would pin it, are 0.58 eV for As on Si (+), 2.90 eV for interstitial Si (3+, spin 1/2), 3.00 eV for interstitial As (3+), 4.03 eV for interstitial Si (4+), 2.02 eV for interstitial Si (2+), 2.40 eV for interstitial As (2+, spin 1/2), 3.12 eV for the Si vacancy (2+), 1.78 eV for Si on As (+), 2.15 eV for interstitial As (+), 2.43 eV for the As vacancy (+), 2.46 eV for interstitial Si (+, spin 1/2) and 2.68 eV for the Si vacancy (+, spin 1/2). Where a defect costs more at a greater charge, by these energies it never takes that charge with the Fermi level in the gap. As on Si (+) has 1 Si at 2.42 Å and 3 As at 2.44 to 2.47 Å, where Si had 1 Si at 2.33 Å and 3 As at 2.38 Å.", "n-type limit: −0.33 eV, counted from the conduction-band bottom into the gap, and so inside the band. Only with the Fermi level there would the Si vacancy (2−) and Si on As (−) cost nothing. This is in the growth that favours n-type doping most, with chemical potentials, counted from the elements at 0 K, of −0.12 eV for Si and −0.11 eV for As.", "In that growth, with the Fermi level at the conduction-band bottom, the formation energies, in the order in which the acceptors would pin it, are 0.65 eV for the Si vacancy (2−), 0.33 eV for Si on As (−), 1.20 eV for the Si vacancy (3−, spin 1/2), 1.53 eV for As on Si (3−), 1.56 eV for the As vacancy (3−), 2.19 eV for the Si vacancy (4−), 0.58 eV for As on Si (−), 1.31 eV for the As vacancy (2−, spin 1/2), 2.70 eV for As on Si (4−, spin 1/2), 1.49 eV for As on Si (2−, spin 1/2), 4.08 eV for As on Si (5−), 3.30 eV for interstitial As (3−), 2.29 eV for interstitial Si (2−), 5.04 eV for interstitial Si (4−), 4.10 eV for interstitial Si (3−, spin 1/2), 1.37 eV for the Si vacancy (−, spin 1/2), 3.09 eV for interstitial As (2−, spin 1/2), 1.58 eV for the As vacancy (−), 1.70 eV for interstitial As (−) and 2.61 eV for interstitial Si (−, spin 1/2). Where a defect costs more at a greater charge, by these energies it never takes that charge with the Fermi level in the gap. Around the Si vacancy (2−), one Si atom nearby moves 1.2 Å, to lie between two empty sites, and then has 6 As at 2.54 to 2.68 Å.", "The Si vacancy (4+), the Si vacancy (3+), the As vacancy (3+), the As vacancy (2+), Si on As (3+), Si on As (2+), As on Si (3+) and As on Si (2+) are left out, since each doesn't hold that charge here, and takes electrons from the valence band or from distant atoms. Si on As (3−), Si on As (2−), As on Si (7−) and As on Si (6−) are left out, since each doesn't hold that charge here, and gives electrons to the conduction band or to distant atoms. Whether a defect holds a charge was tested only in PBEsol or r²SCAN, so a state that is left out might be held with the Fermi level between r²SCAN's band edge and HSE06's. Both limits lie beyond r²SCAN's own band edges, so such a state could pin the Fermi level sooner. A hole or an electron in a wide orbital that is made of a band's own states is taken to move with that band's edge from r²SCAN to HSE06. The formation energies above include that change, which is 0.35 eV for the Si vacancy (2+), 0.18 eV for the Si vacancy (+, spin 1/2), 0.35 eV for interstitial Si (4+), 0.18 eV for interstitial Si (3+, spin 1/2), 0.35 eV for Si on As (+), 0.40 eV for the Si vacancy (4−), 0.40 eV for interstitial Si (4−), 0.20 eV for interstitial Si (3−, spin 1/2), 0.40 eV for As on Si (5−), 0.20 eV for As on Si (2−, spin 1/2) and 0.20 eV for As on Si (4−, spin 1/2)."]}, "run_times": {"this_property": ["Our DFT code, r²SCAN single point, 2 runs (12 atoms): 6 s (36 k-points) and 26 s (144 k-points) on 4 vCPUs (Intel Xeon).", "Our DFT code, r²SCAN single point with band energies, 5 runs (12 atoms): from 7 s (36 k-points, bands at 15 k-points) to 22 s (36 k-points, bands at 90 k-points) on 4 vCPUs, summing to 61 s.", "Our DFT code, HSE06 single point with band energies (12 atoms, 60 k-points, bands at 4 k-points): 1.9 min on 16 vCPUs (AMD EPYC).", "Our DFT code, r²SCAN DFPT Γ-point phonons, permittivity and Born charges with their ground state (12 atoms, 96 k-points, further k-points of its own for the field's response): 77 s on 16 vCPUs (AMD EPYC).", "pydefect, finite-size charge corrections, 194 runs: 2 to 3 s each on 4 vCPUs, summing to 7.2 min.", "Its runs, timed or not, include those on the perfect crystal, and any on an element, but not those behind its hull of competing phases."]}}